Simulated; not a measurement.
{"formula": "LiCaCoH6", "space_group": "F-43m", "property": "band gap", "method": {"name": "HSE06, without phonons or spin–orbit coupling, but for the values that name the coupling", "program": "dft", "known_error": "In our tests on eight compounds of Cr, Fe, Co or Ni without moments, HSE06's gap was always wider than the measured one, by 0.5 to 2.3 eV, about as much as it lay above plain r²SCAN's."}, "notes": ["If this gap lies between the filled and the empty d levels of Co, HSE06 may overstate it, since in pyrite it sets such levels over 1 eV farther apart than GW does (Zhang and Jiang, 2021, Front. Chem. 9, 747972).", "HSE06's band edges were sought on its k-mesh, at points where the ground state's bands lie at or near their edges, and where its own levels pointed to a narrower gap. So a place that symmetry doesn't fix is usually taken from those bands, and is only rough.", "Coordinates of k are in the reciprocal axes of the conventional cell."], "structure": {"cell": {"a": 6.75}, "sites": [["Li", "4a", 0, 0, 0], ["Ca", "4b", 0.5, 0.5, 0.5], ["Co", "4c", 0.25, 0.25, 0.25], ["H", "24g", 0.024, 0.25, 0.25]], "relaxed_in": "r²SCAN", "starting_structure": "a calculated one, made by putting other elements into a structure from the Materials Project or the Crystallography Open Database and relaxing it with the learned potential PET-OMat"}, "values": {"band_gap_eV": 4.49, "gap_type": "indirect, but nearly direct", "valence_top_at": "near k = (0.6, 0.6, 0.2)", "conduction_bottom_at": "X", "least_direct_gap_eV": 4.5, "least_direct_gap_at": "X", "band_gap_with_spin_orbit_eV": 4.45}, "ground_state": {"method": "r²SCAN", "program": "dft", "energy_above_hull_meV_per_atom": 0, "band_gap_eV": 2.55, "magnetic_order": "none"}, "notes_on_the_results": {"notes": ["The gap with spin–orbit coupling is HSE06's, less the 0.04 eV that the coupling takes from the gap in r²SCAN on this structure."]}, "run_times": {"this_property": ["HSE06 single point with band energies (9 atoms, 5×5×5 k-mesh, bands at 3 k-points): 9 s on 16 vCPUs (AMD EPYC).", "r²SCAN+SOC single point with band energies (9 atoms, 5×5×5 k-mesh, with a search for the band edges over many further k-points): 6 s on 16 vCPUs (AMD EPYC).", "Together these used 4.0 vCPU-minutes.", "Of these, the runs added for a study of the band edges with spin–orbit coupling (methods run: r²SCAN+SOC) used 96 vCPU-seconds.", "A calculation may also rest on runs that weren't added for it."]}}